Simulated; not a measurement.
{"fragment": "CH3NH2", "formula": "CH5N", "face": "Al₃Sc(111)", "about": "Part of a network of reactions for the thermal atomic layer deposition of Al3Sc on itself. The slab was cut from the crystal at rev-vdW-DF2's lattice (a = 4.094 Å), and is 7.3 Å thick, with its lowest 50% of atoms held and Al and Sc outermost. In rev-vdW-DF2 it had the lowest surface energy of 9 endings of 5 low-index faces that aren't polar, each in its smallest cell, at chemical potentials midway between those of the film's equilibria with its two neighbouring solids. In rev-vdW-DF2's tests of this slab with Cl, CO and an adatom, a finer k-mesh than the energies' moved an energy of adsorption by up to 0.03 eV (2.3%), a wider cell (where the site was the same) by 0.04 eV (2.8%), and more held layers by 0.11 eV (7.6%), where the percentages are of those energies' mean size.", "method": "Plane-wave PAW DFT. rev-vdW-DF2 made the structures and vibrations, from starts that learned potentials proposed, and r²SCAN+rVV10, optB88-vdW and RPBE are single points on those structures. optB88-vdW is close kin to rev-vdW-DF2, so their agreement shows little, and RPBE has no dispersion, so it binds large fragments too weakly. A star marks what is adsorbed. Each fragment is alone in its cell on a clean face, where a film that grows is crowded and rough. Energies are electronic, with no zero-point energy unless they say so. The slab is Al48Sc16, with its lowest 32 atoms held, in a cell of 1.16 nm² by 25 Å, with a dipole correction. Its k-mesh is 2×2 shifted for structures and 3×3 shifted for energies, which are extrapolated from a Gaussian smearing of 0.2 eV. Each energy had a search for lower electronic states. rev-vdW-DF2's also tested for a magnet, and the other methods have spin only where it found one. Free molecules and solids were relaxed in rev-vdW-DF2 too, in cells and meshes of their own, and each method has one cutoff for them and the slab. Atoms count as bonded within 1.22 times the sum of their covalent radii plus 0.1 Å, and hollows of different stacking aren't told apart. Wavenumbers are with the slab held still, so by the reduced mass the stretch of a bond to one of its atoms is too low, by up to about half where that atom is much the lighter.", "search": "The learned potential PET-MAD relaxed 40 starts, which were made by docking it at random sites. It then tried 16 changes to the lowest. Another learned potential relaxed 96 more starts. DFT relaxed 3 of the proposed structures.", "known_errors": ["Against 9 binding energies of H, O and small molecules on Ru, Rh and Ir, derived from measurements, the mean absolute error was 0.33 eV (29% of the mean size) in rev-vdW-DF2, 0.49 (43%) in r²SCAN+rVV10, 0.33 (29%) in optB88-vdW and 0.29 (25%) in RPBE. In rev-vdW-DF2, all of them were too strong. RPBE's error is mostly that of NH₃ and two alkanes, which it binds too weakly or not at all. In rev-vdW-DF2, 7 differences between them of over 0.2 eV (0.61 on average) were 25% off, and 100% had the right sign. So rev-vdW-DF2 missed our pass mark (0.2 eV and 25%, with differences under 50% off and 85% right in sign). Trends between faces are barely tested. No measured case had a halogen, a precursor or a large ligand, or was on Mo or a compound.", "A random 75 early fragments were searched again, about three times as hard and from another seed. In rev-vdW-DF2 that found a state over 0.1 eV lower (3% of a mean formation energy) in 6 of them, by at most 0.8 eV. The larger ones among them had had about 50 to 65 starts on PET-MAD, where later ones have 112."], "adsorption_energy_eV": {"reaction": "CH3NH2(g) → CH3NH2*", "rev-vdW-DF2": -1.16, "r²SCAN+rVV10": -1.24, "optB88-vdW": -1.19, "RPBE": -0.65, "range": "0.59 eV, 56% of their mean size (0.08 eV without RPBE)", "signs": "agree"}, "formation_energy_eV": {"reaction": "CH4(g) + NH3(g) → CH3NH2* + H2(g)", "rev-vdW-DF2": -0.12, "r²SCAN+rVV10": -0.09, "optB88-vdW": -0.16, "RPBE": 0.51, "range": "0.67 eV, 305% of their mean size (0.07 eV without RPBE)", "signs": "differ, but only by RPBE's"}, "desorption": {"about": "Whole, by detailed balance with an ideal gas, assuming that every collision sticks with no barrier, on 15 sites a nm². It may react sooner. The adsorbate's atoms vibrate harmonically on a rigid slab, with imaginary modes and those under 50 cm⁻¹ raised to that, which understates the entropy of what is loosely bound.", "°C": [200, 300, 400], "rev-vdW-DF2_zero_point_change_on_adsorbing_eV": 0.07, "free_energy_of_adsorption_at_10_Pa_eV": {"rev-vdW-DF2": [0.05, 0.28, 0.52], "r²SCAN+rVV10": [-0.02, 0.21, 0.44], "optB88-vdW": [0.02, 0.26, 0.49], "RPBE": [0.56, 0.8, 1.03]}, "log10_rate_constant_per_s": {"rev-vdW-DF2": [4.7, 6.6, 8.0], "r²SCAN+rVV10": [3.9, 6.0, 7.4], "optB88-vdW": [4.4, 6.4, 7.8], "RPBE": [10.2, 11.2, 11.8], "range": [6.3, 5.2, 4.4], "range_without_RPBE": [0.8, 0.6, 0.6]}}, "in_rev-vdW-DF2": {"bonded": "N to 1 Sc", "bonds_to_the_slab_Å": {"N5–Sc(s)": [2.36]}, "own_bonds_Å": {"C1–H2": 1.1, "C1–H3": 1.1, "C1–H4": 1.1, "C1–N5": 1.48, "N5–H6": 1.03, "N5–H7": 1.03}, "bader_charge_e": -0.02, "bader_charges_e": {"C1": 0.31, "H2": 0.0, "H3": 0.02, "H4": 0.02, "N5": -1.07, "H6": 0.35, "H7": 0.35}, "work_function_eV": {"clean": 4.43, "with_it": 3.75}, "d_band_centre_of_the_bonded_atoms_when_clean_eV": 1.95, "largest_move_of_a_slab_atom_Å": 0.19, "wavenumbers_cm-1": "39 76 87 171 207 271 454 944 958 1005 1171 1289 1402 1441 1451 1573 2931 3003 3024 3329 3397", "structure_Å": "C1 0.00 0.00 3.22; H2 -0.23 0.10 4.29; H3 0.91 0.57 2.99; H4 0.20 -1.06 3.00; N5 -1.10 0.48 2.36; H6 -1.96 -0.04 2.57; H7 -1.31 1.46 2.57; Sc(s) -0.99 0.43 0.00"}, "run_times": ["a search for a fragment's poses with the learned potential PET-MAD (71 atoms): 135 s on 16 vCPUs (AMD EPYC).", "relaxations with a learned potential, and not DFT (71 atoms): 11 s on one shared H100.", "rev-vdW-DF2 relaxation of a slab, 4 runs (64 to 71 atoms): 17 to 153 s each on 16 vCPUs (AMD EPYC).", "rev-vdW-DF2 single point on a slab, with a search for lower electronic states, 3 runs (64 to 71 atoms): 14 to 217 s each on 16 vCPUs (AMD EPYC).", "r²SCAN+rVV10 single point on a slab, with a search for lower electronic states, 2 runs (64 to 71 atoms): 59 to 124 s each on 16 vCPUs (AMD EPYC).", "optB88-vdW single point on a slab, with a search for lower electronic states, 2 runs (64 to 71 atoms): 23 to 37 s each on 16 vCPUs (AMD EPYC).", "RPBE single point on a slab, with a search for lower electronic states, 2 runs (64 to 71 atoms): 12 to 57 s each on 16 vCPUs (AMD EPYC, Intel Xeon).", "rev-vdW-DF2 force constants of an adsorbate by finite differences in the DFT code, 2 runs (71 atoms): 273 to 313 s each on 16 vCPUs (AMD EPYC)."]}